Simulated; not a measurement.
{"formula": "CaAgGa", "space_group": "P-6m2", "property": "electric field gradients and quadrupole couplings", "method": {"name": "r²SCAN", "program": "our DFT code", "known_error": "In our tests on 74 crystals, 83 quadrupole couplings of various elements lay typically 10% from the measured ones, and within 25% four times in five, though small ones can be far off."}, "notes": ["The gradients are for atoms at rest. Vzz is the tensor's principal value of largest size. A coupling is the size of eQVzz/h, for the isotope's tabulated quadrupole moment Q (Stone, IAEA, INDC(NDS)-0833, 2021)."], "caution": "Some of these results are doubtful; see the notes after them.", "values": {"sites": {"Ca": {"Vzz_1e21_V_per_m2": -0.41, "asymmetry": 0.0, "isotope": "43Ca", "quadrupole_coupling_size_MHz": 0.403, "highest_NQR_line_MHz": 0.086}, "Ag": {"Vzz_1e21_V_per_m2": 14.3, "asymmetry": 0.0}, "Ga": {"Vzz_1e21_V_per_m2": 10.8, "asymmetry": 0.0, "Vzz_axis": "along c", "isotope": "69Ga", "quadrupole_coupling_size_MHz": 44.6, "highest_NQR_line_MHz": 22.3}}}, "structure": {"cell": {"a": 4.6, "c": 3.637}, "sites": [["Ca", "1a", 0, 0, 0], ["Ag", "1d", "1/3", "2/3", 0.5], ["Ga", "1f", "2/3", "1/3", 0.5]], "relaxed_in": "r²SCAN", "starting_structure": "a calculated one from the Alexandria database"}, "ground_state": {"method": "r²SCAN", "program": "our DFT code", "energy_above_hull_meV_per_atom": 46, "magnetic_order": "none"}, "repeats": [{"of": "a calculation of field gradients", "report": ["Electric field gradients at Ga, by VASP in r²SCAN, for the crystal at rest. Vzz is the tensor's principal value of largest size, in 10²¹ V/m², and η its asymmetry. C_Q is the size of eQVzz/h, for ⁶⁹Ga, which has spin 3/2 and Q = +171 mb. Every atom is held where it was in our DFT code's calculation of the field gradients.", "Ga: Vzz = +10.2 along c and η = 0, so ⁶⁹Ga has C_Q = 42.3 MHz and its NQR line at 21.2 MHz.", "Vzz at other sites: Ca −0.39, Ag +14.5.", "In our tests in r²SCAN, gradients of over 10²¹ V/m² differed between the two codes by 2.5% in the median, and by 14% or more at one site in ten.", "The number of sites follows from the structure, which the repeat holds, so it isn't checked."]}], "notes_on_the_results": {"notes": ["By Löwdin's projections, Ga's p orbital along the axis of Vzz holds 0.71 electrons, and the two across it 0.98 each on average. These counts move charge from anions to cations, so they compare only between sites with like neighbours, and to about 0.03 electron. In our tests such counts followed large changes of a gradient, but not always those of about 10%.", "At Ca and Ag, a coarser mesh of k-points may change the gradient by up to a quarter, or by 0.04 × 10²¹ V/m² where it is small.", "The remaining notes are on the crystal's structure and ground state.", "The crystal lies 46 meV per atom above another structure of this formula, one built by analogy with a form of CeAgGa, in space group Imm2."]}, "run_times": {"this_property": ["Our DFT code, r²SCAN single point with electric field gradients (3 atoms, 17,856 k-points): 16 s on 16 vCPUs (Intel Xeon).", "Our DFT code, r²SCAN single point with electric field gradients (3 atoms, 7,128 k-points): 24 s on 4 vCPUs (Intel Xeon).", "Our DFT code, r²SCAN single point (3 atoms, 4,050 k-points): 17 s on 4 vCPUs (Intel Xeon).", "Together these used 7.0 vCPU-minutes."]}}